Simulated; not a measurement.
{"formula": "Cs2CoBr4Cl2", "space_group": "Immm", "property": "band gap", "method": {"name": "HSE06, without phonons or spin–orbit coupling", "program": "dft", "known_error": "In our tests HSE06 left no gap in two magnets that are measured to have one of about 1 eV or more."}, "notes": ["The calculation keeps the crystal's symmetry, so it could miss a gap that needs orbitals or charges to order, or atoms to pair.", "The remaining notes are on the crystal's structure and ground state.", "r²SCAN+U+rVV10 can choose the wrong magnetic order, or give one to a crystal that really has none.", "With a U, an order of the d orbitals can distort a crystal far more than it really does."], "caution": "Some of these results are doubtful; see the notes after them.", "values": {"band_gap_eV": 0.0, "sizes_of_the_largest_moments_within_atomic_spheres_μB": {"Co": 1.95, "Br": 0.15}}, "structure": {"cell": {"a": 7.058, "b": 7.092, "c": 10.935}, "sites": [["Cs", "4i", 0, 0, 0.2493], ["Co", "2b", 0, 0.5, 0.5], ["Br", "8n", 0.2512, 0.2507, 0], ["Cl", "4j", 0.5, 0, 0.2087]], "relaxed_in": "r²SCAN+U+rVV10 (U = 2.3 eV on Co)", "starting_structure": "a calculated one from the Alexandria database"}, "ground_state": {"method": "r²SCAN+U+rVV10", "program": "dft", "energy_above_hull_meV_per_atom": 126, "band_gap_eV": 0.0, "magnetic_order": "ferromagnetic"}, "notes_on_the_results": {"notes": ["Those differ slightly, which adds to the error of any difference between the runs, and can by itself fail a check.", "It isn't counted as a half-metal in HSE06: the minority spin has a gap of 2.41 eV, but the Fermi level lies at or beyond its lower edge.", "The remaining notes are on the crystal's structure and ground state.", "The crystal's structure is within 0.1 Å of space group I4/mmm.", "The crystal's relaxation began in space group I4/mmm with 9 atoms in the primitive cell, and didn't keep that symmetry.", "The crystal comes out as a metal with its U, which suits insulators: a U favours moments, and an order of charges or orbitals that would open a gap can be missed."]}, "run_times": {"this_property": ["HSE06 single point with band energies (9 atoms, 60 k-points, bands at 13 k-points, spin-polarised): 18 min on 16 vCPUs (Intel Xeon).", "PBEsol+U single point, 2 runs (9 atoms, 2×2×2 k-mesh, spin-polarised): 8 to 10 s each on 4 vCPUs (Intel Xeon).", "PBEsol+U search for the lowest filling of the orbitals (9 atoms, 2×2×2 k-mesh, spin-polarised, light settings): 3.5 min on 4 vCPUs (Intel Xeon).", "HSE06 single point with band energies (9 atoms, 60 k-points, bands at 13 k-points, spin-polarised): 80 s on 16 vCPUs (Intel Xeon).", "Together these used 5.3 vCPU-hours."]}}